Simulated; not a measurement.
{"formula": "NaLiHSiB3O8", "space_group": "P2_1/c", "property": "relaxed structure and ground state", "method": {"name": "r²SCAN+rVV10", "program": "dft", "in_general": "The crystal is relaxed with density functional theory in a plane-wave PAW code, using r²SCAN+rVV10, with spin. That is r²SCAN, a meta-GGA functional, with the nonlocal rVV10 term for dispersion forces. DFT starts from a learned potential's guess (PET-MAD or PET-OMat) where that lies near the starting structure, and from the starting structure too where the guess goes far. A few collinear magnetic orders are tried wherever a moment survives, and the relaxation keeps the starting symmetry unless such an order lowers it. All this is at 0 K, for perfectly ordered crystals, without zero-point energy, spin–orbit coupling or a Hubbard U."}, "structure": {"cell": {"a": 6.698, "b": 13.741, "c": 7.608, "beta": 123.98}, "sites": [["Na", "4e", 0.0328, 0.0084, 0.2455], ["Li", "4e", 0.4565, 0.1977, 0.1349], ["H", "4e", 0.311, 0.6151, 0.044], ["Si", "4e", 0.0445, 0.7478, 0.7033], ["B", "4e", 0.2313, 0.1503, 0.6888], ["B", "4e", 0.3195, 0.6493, 0.5786], ["B", "4e", 0.4636, 0.0048, 0.713], ["O", "4e", 0.0248, 0.1526, 0.7113], ["O", "4e", 0.1235, 0.6571, 0.3548], ["O", "4e", 0.1869, 0.2224, 0.5274], ["O", "4e", 0.2462, 0.0503, 0.6202], ["O", "4e", 0.278, 0.7167, 0.7048], ["O", "4e", 0.318, 0.5459, 0.6437], ["O", "4e", 0.4517, 0.1712, 0.8892], ["O", "4e", 0.4691, 0.5912, 0.1567]], "relaxed_in": "r²SCAN+rVV10", "starting_structure": "a measured one from the Crystallography Open Database", "before_relaxation": {"space_group": "P2_1/c", "cell": {"a": 6.762, "b": 13.802, "c": 7.688, "beta": 124.09}, "sites": [["Na", "4e", 0.0267, 0.0094, 0.2456], ["Li", "4e", 0.462, 0.1995, 0.1383], ["H", "4e", 0.301, 0.6007, 0.064], ["Si", "4e", 0.0378, 0.7461, 0.7048], ["B", "4e", 0.2096, 0.1602, 0.6623], ["B", "4e", 0.308, 0.6507, 0.584], ["B", "4e", 0.471, 0.0022, 0.714], ["O", "4e", 0.0267, 0.1517, 0.7127], ["O", "4e", 0.115, 0.6584, 0.3491], ["O", "4e", 0.1843, 0.2241, 0.5105], ["O", "4e", 0.2543, 0.0506, 0.6239], ["O", "4e", 0.2673, 0.7182, 0.7102], ["O", "4e", 0.3154, 0.544, 0.648], ["O", "4e", 0.4511, 0.1725, 0.8802], ["O", "4e", 0.4701, 0.5949, 0.1638]]}}, "values": {"volume_Å3_per_atom": 9.68, "density_g_per_cm3": 2.51, "formation_energy_eV_per_atom": -2.544, "cohesive_energy_eV_per_atom": 5.98, "band_gap_eV": 6.01, "least_direct_gap_eV": 6.01, "magnetic_order": "none"}, "measured": ["Measured at 298 K: a = 6.762 Å, b = 13.802 Å, c = 7.688 Å and β = 124.09° (Whitfield et al., Acta Crystallographica B, 2007; COD 2102838). The relaxed volume is 2.3% smaller. In the measured cell, the relaxed fractional coordinates put every atom but H within 0.22 Å of its measured place, and every H within 0.29 Å. A measured place of H is often rough, above all where it was found with X-rays, which hardly see H and put it too near the atom that it is bonded to. One Si atom's 4 nearest O in the measured crystal lie at a mean of 1.59 Å, and in the relaxed one the same atoms lie at a mean of 1.62 Å. Either the calculation or the measurement may be at fault, since published coordinates are often much less sure than the cell."], "notes_on_the_results": {"notes": ["Relaxed NaLiHSiB₃O₈: space group P2_1/c, 60 atoms in the primitive cell, 9.68 Å³ per atom, 2.51 g/cm³", "Neighbours: Na has 8 O (6 at 2.23 to 2.71 and 2 at 3.16 to 3.19 Å) [1 more O at 3.44 Å]. Li has 4 O at 1.87 to 2.01 Å [LiO₄, with angles of 102, 104, 120 and 122°; 1 more O at 2.66 Å]. H has 1 O at 0.97 Å, and faces 1 O at 2.05 Å (O–H···O 174°). Si has 4 O (1 at 1.61, 2 at 1.62 and 1 at 1.64 Å) [SiO₄ tetrahedron, angles 106 to 114°]. B1 and B2 have 4 O at 1.44 to 1.51 Å. B3 has 3 O (1 at 1.36, 1 at 1.37 and 1 at 1.39 Å). O1 and O2 have 1 B at 1.46 to 1.49 Å, 1 Si at 1.62 to 1.64 Å (B–O–Si 123 to 128°) and 1 Na at 2.23 to 2.30 Å. O3 and O5 have 1 B at 1.47 Å, 1 Si at 1.61 to 1.62 Å (B–O–Si 134°) and 1 Li at 1.87 to 1.90 Å. O4 and O6 have 2 B at 1.36 to 1.51 Å (117 to 120° apart) and 2 Na at 2.44 to 2.71 Å. O7 has 2 B at 1.44 Å (120° apart) and 1 Li at 1.89 Å. O8 has 1 H at 0.97 Å, 1 B at 1.39 Å, 1 Li at 2.01 Å and 2 Na at 3.16 and 3.19 Å. The shortest Li–Si distance is 2.94 Å, Na–B 2.98 Å, Na–Si 3.44 Å, Na–Na 3.52 Å and Si–Si 3.80 Å.", "DFT ends in this structure both from the starting structure and from a learned potential's guess.", "Formation energy: −2.544 eV per atom, from bcc Na (space group Im-3m), bcc Li (space group Im-3m), H₂ molecules, Si (space group Fd-3m), α-rhombohedral B (space group R-3m) and O₂ molecules.", "Magnetism: no moments survive from a start with parallel spins.", "Band gap (r²SCAN+rVV10): 6.01 eV, direct, at Γ."]}, "run_times": {"this_calculation": ["The learned potential PET-MAD, first guess at the structure, which DFT may not use (60 atoms): 22 s on 4 vCPUs (AMD EPYC).", "r²SCAN+rVV10 single point, 3 runs (60 atoms): from 17 s to 66 s (both of those: 18 k-points, spin-polarised) on 16 vCPUs, summing to 1.7 min.", "r²SCAN+rVV10 relaxation, 2 runs (60 atoms, 7 steps): 13 s (12 k-points) and 16 s (18 k-points) on 16 vCPUs (AMD EPYC).", "r²SCAN+rVV10 single point with band energies, 2 runs (60 atoms, 18 k-points): 15 s (bands at 7 k-points) and 25 s (bands at 72 k-points) on 16 vCPUs (AMD EPYC).", "Together these used 47 vCPU-minutes."]}}